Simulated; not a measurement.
{"formula": "CaIrPtGa2", "space_group": "P4/nmm", "property": "optical response and colour of a metal", "method": {"name": "r²SCAN", "program": "dft", "known_error": "In our tests on 21 metals, its reflectance near 633 nm missed the measured one by 4 percentage points in the median, but by 19 to 28 in copper, TiN and AuAl₂, and in an earlier test by 38 in VN."}, "notes": ["The spectrum is that of independent particles, without local fields or spin–orbit coupling. The free electrons' damping isn't calculated, but taken as 0.1 eV. The transitions between bands are smeared by 0.1 eV, and their lifetimes, which would smooth peaks and dips, are left out.", "A reflectance is a flat surface's at normal incidence, and the colour is that of its mirror reflection in daylight. They and ε are means over polarisations. The film is free-standing and has that mean ε, and the sunlight is AM1.5G. The sphere is far smaller than the wavelength, and a value for a range is a mean over photon energy.", "The lowest plasmon is taken as the first energy at which ε₁ rises through zero with an ε₂ under 2, or under 5 if that zero is sharp. The strongest peak of energy loss can lie far higher. Over 8 eV ε₁ often grazes zero, so the plasmon can be many eV wide, and another zero could have counted. Its energy hasn't been tested against measurement."], "values": {"unscreened_plasma_energy_of_free_electrons_eV": 4.21, "least_unscreened_plasma_energy_over_polarisations_eV": 3.85, "polarisation_of_plasmon_and_onset": "across c", "lowest_plasmon_eV": 14.03, "interband_onset_eV": null, "reflectance_percent": {"450 nm": 53, "550 nm": 61, "633 nm": 64, "650 nm": 64}, "permittivity_at_633_nm": {"ε1": -8.1, "ε2": 20}, "interband_ε2": {"0.5 eV": 67, "0.75 eV": 73, "1 eV": 54, "1.25 eV": 33, "1.5 eV": 23, "2 eV": 19, "3 eV": 10, "5 eV": 5.3}, "plasmonic_quality_−ε1/ε2_at_633_nm": 0.41, "colour_CIELAB": {"L*": 82, "a*": 0, "b*": 7, "C*": 7}, "sunlight_absorbed_by_an_opaque_piece_percent": 35, "daylight_through_a_10_nm_film_percent": 27, "width_of_hyperbolic_range_eV": 0.0, "absorption_of_a_small_sphere_in_water_um2_per_um3": {"400 to 700 nm": 20, "700 to 1350 nm": 4.4}, "mean_interband_ε2_from_800_to_2500_nm": 50}, "structure": {"origin_choice": 2, "cell": {"a": 4.148, "c": 10.618}, "sites": [["Ca", "2c", 0.25, 0.25, 0.2555], ["Ir", "2c", 0.25, 0.25, 0.6339], ["Pt", "2a", 0.75, 0.25, 0], ["Ga", "2b", 0.75, 0.25, 0.5], ["Ga", "2c", 0.25, 0.25, 0.8643]], "relaxed_in": "r²SCAN", "starting_structure": "a calculated one from the Open Quantum Materials Database"}, "ground_state": {"method": "r²SCAN", "program": "dft", "energy_above_hull_meV_per_atom": 28, "magnetic_order": "none"}, "notes_on_the_results": {"notes": ["The free electrons' plasma energy is 4.21 eV (4.4 across c and 3.9 along c). The plasmon is given for light polarised across c, where the crystal conducts best. That polarisation's ε₁ first rises through zero at 5.02 eV, but with an ε₂ of 4.4 that is too damped to count as a plasmon. With such a loss a zero counts only if its width is under a fifth of its energy, and this one's width is 3.41 eV. The lowest zero that is sharp, or has little loss, is the plasmon at 14.03 eV.", "Up to 8 eV, the mean ε₂ of the transitions between bands has a local peak of 76 at 0.7 eV. For light polarised across c, the ε₂ of the transitions between bands is already over 1 at 0.3 eV, the lowest energy that is looked at, so no onset is given. A clear window, in which it stays under 1 just above the plasmon, is looked for only where the plasmon lies under 5 eV.", "At 633 nm, depending on the polarisation, it reflects 62% across c and 66% along c, a contrast of 4 points.", "The absorption of a small sphere of it in water has no strong, clear peak between 0.5 and 5 eV, but rises to 67 μm² per μm³ by 5 eV. The sphere's plasmon needs ε₁ near −3.5 and a small ε₂.", "From 5.12 eV to 6.01 eV, ε₁ is negative for one polarisation and positive for another, and that is the widest of several such stretches. But to count as hyperbolic it has to be larger in size than ε₂ in both, and no such range is 0.05 eV wide. Within that stretch it comes nearest at 5.76 eV, where ε is 0.70 + 4.6i across c and −0.71 + 4.6i along c.", "The remaining notes are on the crystal's structure and ground state.", "The crystal lies 28 meV per atom above another structure of this formula, one from OQMD in space group P4/nmm too but with its atoms arranged differently."]}, "run_times": {"this_property": ["r²SCAN single point with independent-particle optics (10 atoms, 324 k-points, 162-point k-mesh for the optics, 158 bands, k·p interpolation between the k-points): 3.0 min on 4 vCPUs (Intel Xeon)."]}}